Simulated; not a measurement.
{"film": "amorphous InGaZnO₄ of low density (5.53 g/cm³)", "defect": "a proton", "series": "Protons in whole cells of amorphous In–Ga–Zn oxides, from film to film", "method": "Plane-wave PAW DFT in our DFT code, at the one k-point (¼, ¼, ¼) and at the film's own fixed lattice. r²SCAN found the structures, with the middle of a smooth cutoff at 330 eV in the searches and then at 540 eV. HSE06, DD-PBE0 and HISS are single points at those structures, at 510 eV. DD-PBE0 has 1/ε∞ = 0.292 of exact exchange, by the film's calculated ε∞, and HISS is a double range-separated hybrid. An even number of electrons was relaxed without spin, and then tested for a lower magnetic state in r²SCAN, but not in the hybrids. \"HSE06, relaxed\" has each structure converged again in HSE06. The search alone was at the k-point (½, ½, ½). A site is named by the metals about its O in the perfect film. The proton was relaxed from three starts on every O, and from more on the lower ones, with no anneal of the film. The hydride was relaxed in holes throughout the cell, and again about the lowest. A minimum or a hop wasn't kept if its atoms that move over 0.5 Å are 20 or more, and form a chain across the cell, and so join their own images. A glass can relax for good when it's disturbed. So at low or limiting minima the defect was undone and the film relaxed, and any gain of over 0.05 eV was added back there, and at each minimum that is nearer to that film than to the first. That test can miss a gain, so a low site may still owe some of its depth to one. It can also find a gain that a form hadn't taken, which puts that form too high. At −1, H was also searched throughout the cell as a hydroxyl beside two electrons that metals trap, mostly by drawing two metals together as the O between them made way. That search was at (¼, ¼, ¼), and passed over any form whose undoing left the glass itself lower. Each such form has its own correction for images. It had no hops, so how fast it arises is unknown. Hops between those minima were then tried in rounds, the likeliest to carry the flow first, by nudged elastic bands or from guessed saddles, and each saddle was converged and relaxed down both sides. It gets the lesser of their gains, and lies no lower than either. A converged elastic band also joins its own ends, at its top, and a low one that failed to was run longer, with twice the images. A band can step over a narrow saddle or a gain, or pass through a minimum or a hop that spans the cell, and so may join its ends too low. The search paired only minima whose O lie within 3.5 Å in the perfect film, and tried at most two hops between two O. But the film can shift two O together, so a last stage also allowed pairs whose O lie further apart, and any hop that was guessed to be low. It tried those that were likely to lower the way across, in up to six rounds. The long-range barrier is the top of the lowest way that was found from a site to its own periodic image, over the cell's lowest site, without the zero-point energy. The diffusivity D is that of one defect in equilibrium on the whole periodic network, as the mean of three axes. The search aims at the lowest way in any direction, so D is often that of one channel, which repeats from cell to cell. Rates are from harmonic transition-state theory with quantum modes and no thermal expansion, times Skodje and Truhlar's tunnelling factor for a parabolic barrier. A prefactor is one saddle's rate divided by exp(−barrier/kT), so it includes the zero-point energy, which the barrier leaves out. Every method's rate has r²SCAN's prefactor, in which any other mode within 15 cm⁻¹ of zero counts as 15. The modes are the whole cell's, at the search's settings. A site's share of the time includes its vibrations' free energy, and a rate from the lowest site counts only for that site's share. Only the sites and saddles that matter most were converged at 540 eV, and have their own hybrids and modes. The rest keep the search's energies, moved as those moved on average, though a hybrid can reorder them by a few tenths of an eV. A linear fit of ours, of the hybrids' energies to interatomic distances, then picked any further minima of charge +1 that a hybrid might put under the lowest, and up to three of those were converged too. One was passed over if it lay in another relaxed film, or if its own or a neighbour's undoing showed a gain in r²SCAN, or by that fit one of over half its depth in a hybrid. No value is the fit's. It also picked saddles to converge, where their assumed heights made a hybrid's way across seem too low or too high. A step's free energy is never taken as lower than that of either end. Where unconverged minima more than halved D in that way, the weightiest were converged too. A missed hop would make D too low, and a missed deeper site too high. A real film also has rarer and deeper sites than one cell, and other defects that trap, so fewer defects should move more slowly there. A formation energy has the Fermi level at the same method's conduction edge, with the atoms at rest, counts O from ½O₂ and H from ½H₂, and has Kumagai and Oba's correction for a charge's images, as the mean over the cell's converged structures at that charge. The level is the Fermi level at which the lowest forms that were found at the two charges tie, wherever they lie in the cell. It's counted from that edge, so one in the gap is negative. D at the edge is for the Fermi level at the conduction edge, if the proton freely becomes the cell's lowest hydride or, where that was searched, its lowest hydroxyl beside two trapped electrons, which are assumed not to move. It counts H's own three modes in each. A hydride can in fact hop, which may raise it by several decades where the (+1/−1) level is in the gap, while a lower form at −1 would lower it. In, Ga and Zn count as bonded to O within 2.65, 2.35 and 2.5 Å, and to H within 2.45, 2.2 and 2.25. A bond to O is broken or made if it passes that by 0.15 Å on both sides.", "film's_making": "The film is modelled by 8 cubic, periodic and stoichiometric cells of 168 atoms, with no surface and no hydrogen of their own. A learned potential cooled each from a melt, at 10 K/ps from 1,900 to 700 K, in a swollen box that it then released, which left it less dense, with wider voids. r²SCAN relaxed the cells to zero pressure, though a cube keeps a shear stress of about 1 GPa, and aged them: it put a vacancy (neutral, and +2) or a proton at each O, or a hydride beside each metal atom, relaxed, undid that and relaxed again, and kept any form that was over 0.04 eV lower with no O–O or metal–metal bond. A wider search can still find lower ones. A sputtered or ALD film isn't made so, and its structure may differ.", "known_errors": "In six cells of different compositions, r²SCAN's search went on with more starts at every O and about 70% more hops, but within its limits on which minima it pairs. That moved the barrier by at most 0.04 eV (3%), and D at 300 °C by at most 0.4 of a decade. An anneal by a learned potential, of 32 ps at up to 900 K, then led to a deeper site in two, by 0.12 and 0.18 eV (9 and 15% of the barrier, and about a decade in D), or in all six, by up to 0.5, if changes that span the cell count. In 14 cells the lowest site and the two weightiest saddles were converged again in a cell eight times as large, in r²SCAN at the lower cutoff and with no new search. The heights of 27 saddles moved by 0.12 eV (root mean square; 9% of the mean barrier), and by up to 0.3, while 1 didn't converge. None of those cells was of lowered density. Some of a site's depth in a hybrid may be a gain of the film's that r²SCAN lacks. The remaining tests were of single hops in such films. At the full cutoff and with opposite finite differences, 12 hops' r²SCAN prefactors moved by 0.08 of a decade (root mean square; 20%), but the harmonic approximation itself wasn't tested. At the same structures, 31 r²SCAN barriers differed in VASP by 0.05 eV (root mean square; 6%). Against the RPA at the same structures, 36 barriers of defects with H were on average 12% lower in r²SCAN, and 7 to 8% in HSE06 and DD-PBE0, while HISS's scattered by 12%. For 24 of bare vacancies, the root mean square difference was 5% in HSE06 and DD-PBE0, 10% in r²SCAN and 14% in HISS.", "lab_check": "For H⁺ in crystalline In₂O₃, HSE06's diffusivity at 450 °C was 6 times the measured one, within our bar of 30 times, but its activation energy was 44% (0.21 eV) too high, which misses our bar of 25%. In amorphous InGaZnO₄, HSE06's diffusivity (a geometric mean of eight cells) was off from four measured ones by a factor of 12 (from the logarithms' root mean square), within the bar of 30, being about 12 times too low at 100 °C and 19 times too high at 400. Its activation energy was 54% (0.44 eV) over the slope through those four, which misses the bar of 25%, and the other methods' were 46 to 68% over. The search was widened after the first comparison, in which HSE06 had a factor of 14 and 61%. The four are from one study, by way of a later paper's figure, of films rich in H whose ratio we took to be 1:1:1, and don't lie on one line: deuterium's slope up to 200 °C is 0.89 eV, and H's from 300 °C is 1.29. In crystalline ZnO, where we set no bar as measured slopes disagree, HSE06's diffusivity at 300 °C was about 85 times two measured ones, which traps may lower. Models of films' anneals and transistors' drift that were built on like calculations have missed their tests against measurements.", "cell": {"name": "cell 8", "atoms": "In24 Ga24 Zn24 O96", "side_Å": 13.19, "film's_density_g/cm³": 5.53, "defects_per_cm³": "4e+20"}, "search": "432 relaxations and 377 tried hops (17 of them in the last stage) gave 309 minima and 301 saddles that were kept. Of those, 6 sites and 18 tops were converged at 540 eV and kept, which in r²SCAN at 300 °C have 99% of the defect's time and 71% of the resistance. The main ones are given.", "lowest_sites": [{"site": "O 97 (InZn2)", "hydrogen": [{"nearest_O_Å": 0.968, "next_O_Å": 2.88, "between_those_O_Å": 3.13, "nearest_O's_metals": "Zn at 2.03 Å (4 O), Zn at 2.06 Å (4 O), In at 2.47 Å (6 O)", "Bader_charge_e": 0.57}], "film's_change": {"furthest_move": "Zn by 0.26 Å"}, "over_the_lowest_eV": {"r²SCAN": 0.0, "HSE06": 0.0, "DD-PBE0": 0.0, "HISS": 0.0, "HSE06, relaxed": 0.0}, "share_of_the_defect's_time_in_r²SCAN": {"100 °C": "49%", "400 °C": "37%"}}, {"site": "O 97 (InZn2)", "hydrogen": [{"nearest_O_Å": 0.968, "next_O_Å": 2.85, "between_those_O_Å": 3.12, "nearest_O's_metals": "Zn at 2.03 Å (4 O), Zn at 2.07 Å (4 O), In at 2.50 Å (6 O)", "Bader_charge_e": 0.56}], "film's_change": {"furthest_move": "Zn by 0.75 Å", "move_over_0.5_Å": "1 Zn", "bonds_made": "1 Zn–O"}, "over_the_lowest_eV": {"r²SCAN": 0.01, "HSE06": 0.01, "DD-PBE0": 0.01, "HISS": 0.01, "HSE06, relaxed": 0.01}, "share_of_the_defect's_time_in_r²SCAN": {"100 °C": "24%", "400 °C": "21%"}}], "lowest_way_across_in_r²SCAN": {"steps": 14, "sites": "O 143 (Ga2Zn), O 76 (In3Zn), O 90 (In2Zn2), O 145 (In3), O 122 (In2Zn), O 114 (InZn2), O 94 (InGaZn), O 143 (Ga2Zn)"}, "limiting_steps": [{"step": "the proton moves to another O", "top": "a saddle", "sites": ["In3Zn", "In2Zn2"], "H_moves_Å": 3.14, "film's_change": {"furthest_move": "Zn by 0.77 Å", "move_over_0.5_Å": "1 Zn", "bonds_broken": "1 Zn–O", "bonds_made": "1 Zn–O"}, "hydrogen": [{"nearest_O_Å": 1.197, "next_O_Å": 1.22, "between_those_O_Å": 2.38, "nearest_O's_metals": "In at 2.13 Å (5 O), In at 2.20 Å (5 O), In at 2.22 Å (6 O)", "Bader_charge_e": 0.6}], "atoms_within_3.5_Å_of_the_moving_H_xyz": "H 0.00 0.00 0.00; O 0.33 -1.10 0.35; O -0.66 1.01 -0.13; Zn -0.15 0.52 -2.00; In -1.48 -0.48 1.48; In 2.00 -0.46 1.63; O 1.75 0.09 -2.23; Zn -0.98 2.42 1.21; O -1.22 -1.00 -2.43; O 2.67 1.14 0.49; O 0.35 -0.51 2.95; O -2.85 -1.12 0.00; In 0.95 -3.09 -0.05; Ga 2.75 1.35 -1.33; Ga -2.84 -0.55 -1.70; O -1.79 1.25 2.64", "imaginary_wavenumber_cm⁻¹": 832, "over_the_lowest_site_eV": {"r²SCAN": 1.37, "HSE06": 1.38, "DD-PBE0": 1.41, "HISS": 1.46, "HSE06, relaxed": 1.38}, "prefactor_from_r²SCAN's_lowest_site_THz": {"100 °C": 3800.0, "200 °C": 1500.0, "300 °C": 870.0, "400 °C": 590.0}, "share_of_the_network's_resistance_in_r²SCAN": {"100 °C": "37%", "400 °C": "18%"}}, {"step": "the proton moves to another O", "top": "a saddle", "sites": ["In3Zn", "InGaZn"], "H_moves_Å": 1.81, "film's_change": {"furthest_move": "O by 0.73 Å", "move_over_0.5_Å": "1 O and 1 Zn", "bonds_made": "1 Zn–O"}, "hydrogen": [{"nearest_O_Å": 1.157, "next_O_Å": 1.31, "between_those_O_Å": 2.42, "nearest_O's_metals": "Ga at 1.85 Å (4 O), Zn at 1.89 Å (4 O), In at 2.43 Å (6 O)", "Bader_charge_e": 0.61}], "atoms_within_3.5_Å_of_the_moving_H_xyz": "H 0.00 0.00 0.00; O -1.15 0.15 -0.02; O 1.25 0.26 0.30; In 0.01 1.34 1.76; Ga -1.44 1.07 -1.59; O 0.19 0.74 -2.35; Zn 1.33 1.83 -1.15; Zn -2.17 -0.81 1.25; In 2.31 -1.52 0.20; O -0.64 -0.43 2.72; O 0.33 2.83 0.23; O 1.50 -2.20 -1.56; In 0.28 -1.25 -2.86", "imaginary_wavenumber_cm⁻¹": 745, "over_the_lowest_site_eV": {"r²SCAN": 1.29, "HSE06": 1.35, "DD-PBE0": 1.41, "HISS": 1.55, "HSE06, relaxed": 1.35}, "prefactor_from_r²SCAN's_lowest_site_THz": {"100 °C": 1400.0, "200 °C": 570.0, "300 °C": 320.0, "400 °C": 220.0}, "share_of_the_network's_resistance_in_r²SCAN": {"100 °C": "8%", "400 °C": "12%"}}, {"step": "the proton moves to another O", "top": "a saddle", "sites": ["In3Zn", "InZn2"], "H_moves_Å": 2.93, "film's_change": {"furthest_move": "O by 0.60 Å", "move_over_0.5_Å": "1 O and 1 Zn", "bonds_broken": "1 Zn–O"}, "hydrogen": [{"nearest_O_Å": 1.103, "next_O_Å": 1.39, "between_those_O_Å": 2.42, "nearest_O's_metals": "Zn at 1.95 Å (4 O), Zn at 2.15 Å (4 O), In at 2.18 Å (5 O)", "Bader_charge_e": 0.6}], "atoms_within_3.5_Å_of_the_moving_H_xyz": "H 0.00 0.00 0.00; O -0.86 -0.34 -0.60; O 1.05 0.87 0.26; Zn -1.22 1.54 -0.25; In 0.74 -1.33 -1.72; Zn -2.63 -1.28 0.18; O 2.32 -1.94 -0.45; In 2.23 1.89 -1.20; In 2.31 0.97 1.95; O 1.68 0.45 -2.68; O -1.21 2.85 1.10; O -1.86 -2.63 1.18", "imaginary_wavenumber_cm⁻¹": 473, "over_the_lowest_site_eV": {"r²SCAN": 1.35, "HSE06": 1.38, "DD-PBE0": 1.42, "HISS": 1.51, "HSE06, relaxed": 1.38}, "prefactor_from_r²SCAN's_lowest_site_THz": {"100 °C": 1700.0, "200 °C": 820.0, "300 °C": 520.0, "400 °C": 380.0}, "share_of_the_network's_resistance_in_r²SCAN": {"100 °C": "12%", "400 °C": "7%"}}, {"step": "the proton moves to another O", "top": "a saddle", "sites": ["InZn2", "InGaZn"], "H_moves_Å": 1.53, "film's_change": {"furthest_move": "O by 0.96 Å", "move_over_0.5_Å": "1 O", "bonds_broken": "1 In–O"}, "hydrogen": [{"nearest_O_Å": 1.166, "next_O_Å": 1.32, "between_those_O_Å": 2.45, "nearest_O's_metals": "Zn at 1.96 Å (4 O), Zn at 2.00 Å (4 O), In at 2.19 Å (4 O)", "Bader_charge_e": 0.63}], "atoms_within_3.5_Å_of_the_moving_H_xyz": "H 0.00 0.00 0.00; O 0.06 -0.60 -1.00; O -0.03 1.02 0.84; Zn -1.46 0.22 -1.93; In 1.89 0.49 -1.52; Ga -0.04 2.54 -0.19; Zn -0.71 0.77 2.55; O -1.17 2.07 -1.66; O 2.91 -0.49 -0.09; O 1.66 2.41 -0.89; Zn 0.26 -2.26 -2.09; O -2.99 1.61 0.59", "imaginary_wavenumber_cm⁻¹": 869, "over_the_lowest_site_eV": {"r²SCAN": 1.33, "HSE06": 1.43, "DD-PBE0": 1.52, "HISS": 1.73, "HSE06, relaxed": 1.42}, "prefactor_from_r²SCAN's_lowest_site_THz": {"100 °C": 15000.0, "200 °C": 4700.0, "300 °C": 2300.0, "400 °C": 1400.0}, "share_of_the_network's_resistance_in_r²SCAN": {"100 °C": "2%", "400 °C": "3%"}, "sets_the_barrier_in": ["HSE06", "DD-PBE0", "HSE06, relaxed"]}, {"step": "the proton moves to another O", "top": "a saddle", "sites": ["InGaZn", "Ga2Zn"], "H_moves_Å": 1.59, "film's_change": {"furthest_move": "Zn by 0.81 Å", "move_over_0.5_Å": "1 Zn", "bonds_broken": "1 Zn–O"}, "hydrogen": [{"nearest_O_Å": 1.159, "next_O_Å": 1.29, "between_those_O_Å": 2.44, "nearest_O's_metals": "Zn at 1.88 Å (3 O), Ga at 1.90 Å (4 O), In at 2.33 Å (6 O)", "Bader_charge_e": 0.63}], "atoms_within_3.5_Å_of_the_moving_H_xyz": "H 0.00 0.00 0.00; O 0.84 -0.14 -0.79; O -0.97 -0.09 0.85; Zn 1.02 -1.94 -0.25; Ga -2.31 0.17 -0.40; In 2.59 0.63 0.54; O 2.03 -1.26 1.39; Ga 0.97 0.46 -2.58; O -1.89 -0.66 -1.96; Ga -1.23 -0.26 2.68; O -2.31 1.97 -0.77; O 0.28 -3.37 0.58; O 0.37 2.13 -2.72", "imaginary_wavenumber_cm⁻¹": 588, "over_the_lowest_site_eV": {"r²SCAN": 1.33, "HSE06": 1.39, "DD-PBE0": 1.45, "HISS": 1.6, "HSE06, relaxed": 1.38}, "prefactor_from_r²SCAN's_lowest_site_THz": {"100 °C": 3000.0, "200 °C": 1200.0, "300 °C": 700.0, "400 °C": 470.0}, "share_of_the_network's_resistance_in_r²SCAN": {"100 °C": "0%", "400 °C": "1%"}, "sets_the_barrier_in": ["r²SCAN"]}, {"step": "the proton moves to another O, with its O–H bond whole at the top", "top": "a saddle", "sites": ["Ga2Zn2", "Ga2Zn"], "H_moves_Å": 1.42, "film's_change": {"furthest_move": "O by 0.72 Å", "move_over_0.5_Å": "1 O", "bonds_made": "1 Ga–O"}, "hydrogen": [{"nearest_O_Å": 1.04, "next_O_Å": 1.55, "between_those_O_Å": 2.47, "nearest_O's_metals": "Zn at 1.95 Å (4 O), Ga at 1.96 Å (4 O), Ga at 2.01 Å (4 O)", "Bader_charge_e": 0.63}], "atoms_within_3.5_Å_of_the_moving_H_xyz": "H 0.00 0.00 0.00; O -0.90 0.25 -0.46; O 0.65 -0.35 1.36; Ga -1.63 -1.32 0.47; Ga -0.67 2.16 0.11; Zn 2.44 0.27 0.70; O -0.39 -2.63 0.24; Zn -1.38 0.28 -2.36; O 0.73 2.46 -0.99; Ga -0.37 0.27 2.84; O 2.68 -0.52 -1.04; O -0.78 2.03 1.96; Zn 1.12 -2.25 1.49; O -1.92 -0.73 2.21; O -2.95 -1.71 -0.70", "imaginary_wavenumber_cm⁻¹": 232, "over_the_lowest_site_eV": {"r²SCAN": 1.52, "HSE06": 1.58, "DD-PBE0": 1.61, "HISS": 1.71, "HSE06, relaxed": 1.57}, "prefactor_from_r²SCAN's_lowest_site_THz": {"100 °C": 59.0, "200 °C": 40.0, "300 °C": 31.0, "400 °C": 26.0}, "share_of_the_network's_resistance_in_r²SCAN": {"100 °C": "0%", "400 °C": "0%"}, "sets_the_barrier_in": ["HISS"]}], "long-range_barrier_eV": {"r²SCAN": 1.33, "HSE06": 1.43, "DD-PBE0": 1.52, "HISS": 1.71, "HSE06, relaxed": 1.42}, "its_range_across_methods": {"eV": 0.38, "percent_of_their_mean": 26}, "that_barrier_plus_the_lowest_site's_formation_energy_eV": {"r²SCAN": 0.17, "HSE06": 0.4, "DD-PBE0": 0.9, "HISS": 0.89, "HSE06, relaxed": 0.43}, "level_(+1/−1)_between_the_lowest_forms,_with_H⁻_alone_at_−1,_from_the_conduction_edge_eV": {"r²SCAN": 0.89, "HSE06": 0.72, "DD-PBE0": 0.28, "HISS": 0.41, "HSE06, relaxed": 0.69}, "that_level_with_the_lower_of_H⁻_and_a_hydroxyl_beside_two_trapped_electrons_eV": {"r²SCAN": 0.55, "HSE06": 0.34, "DD-PBE0": -0.11, "HISS": 0.05, "HSE06, relaxed": 0.31}, "methods_agree_on_that_one's_sign": false, "diffusivity": {"100 °C": {"log10_of_D_in_cm²/s": {"r²SCAN": -17.8, "HSE06": -18.8, "DD-PBE0": -19.4, "HISS": -21.6, "HSE06, relaxed": -18.8}, "range_in_decades": 3.8, "log10_of_D_at_the_edge": {"r²SCAN": -17.8, "HSE06": -18.8, "DD-PBE0": -22.3, "HISS": -21.6, "HSE06, relaxed": -18.8}, "proton's_over_deuteron's_in_r²SCAN": 3.0}, "200 °C": {"log10_of_D_in_cm²/s": {"r²SCAN": -14.3, "HSE06": -15.0, "DD-PBE0": -15.6, "HISS": -17.2, "HSE06, relaxed": -15.0}, "range_in_decades": 2.9, "log10_of_D_at_the_edge": {"r²SCAN": -14.3, "HSE06": -15.0, "DD-PBE0": -17.8, "HISS": -17.2, "HSE06, relaxed": -15.0}, "proton's_over_deuteron's_in_r²SCAN": 2.4}, "300 °C": {"log10_of_D_in_cm²/s": {"r²SCAN": -12.0, "HSE06": -12.6, "DD-PBE0": -13.0, "HSE06, relaxed": -12.6}, "range_in_decades": 2.4, "log10_of_D_at_the_edge": {"r²SCAN": -12.0, "HSE06": -12.6, "HSE06, relaxed": -12.6}, "proton's_over_deuteron's_in_r²SCAN": 2.1}, "400 °C": {"log10_of_D_in_cm²/s": {"r²SCAN": -10.4, "HSE06": -10.9, "DD-PBE0": -11.3, "HISS": -12.4, "HSE06, relaxed": -10.9}, "range_in_decades": 2.0, "log10_of_D_at_the_edge": {"r²SCAN": -10.4, "HSE06": -10.9, "DD-PBE0": -12.7, "HISS": -12.4, "HSE06, relaxed": -10.9}, "proton's_over_deuteron's_in_r²SCAN": 1.9}}, "Arrhenius_fit_of_D": {"activation_energy_eV": {"r²SCAN": 1.22, "HSE06": 1.3, "DD-PBE0": 1.35, "HISS": 1.52, "HSE06, relaxed": 1.31}, "log10_of_D0_in_cm²/s": {"r²SCAN": -1.3, "HSE06": -1.2, "DD-PBE0": -1.2, "HISS": -1.0, "HSE06, relaxed": -1.1}}, "notes": ["The defect was undone at 73 minima of charge +1, and the film gained under 0.05 eV at each."], "run_times": ["rough r²SCAN relaxations of a search, in our DFT code, 72 runs (168 atoms): 37 to 191 s each on 4 vCPUs (AMD EPYC, Intel Xeon).", "rough r²SCAN searches for saddles, from guesses or nudged elastic bands, with their descents, in our DFT code, 120 runs (169 atoms): 746 to 3,889 s each on 4 vCPUs (AMD EPYC, Intel Xeon).", "rough r²SCAN searches for saddles, from guesses or nudged elastic bands, with their descents, in our DFT code, 17 runs (169 atoms): 71 to 398 s each on 8 vCPUs (AMD EPYC, Intel Xeon).", "rough r²SCAN relaxations of a search, in our DFT code, 7 runs (168 atoms): 40 to 84 s each on 8 vCPUs (AMD EPYC, Intel Xeon).", "r²SCAN relaxation and single point, in our DFT code, 6 runs (169 atoms): 13 to 20 s each on one H200.", "single points in HSE06, DD-PBE0, HISS, with the search for lower states, in our DFT code, 16 runs (169 atoms): 40 to 72 s each on one H200.", "HSE06 relaxation and single point, in our DFT code, 6 runs (169 atoms): 26 to 35 s each on one H200.", "the whole cell's rough r²SCAN force constants, by finite differences, in our DFT code, 16 runs (169 atoms): 128 to 173 s each on one H200.", "r²SCAN saddle search and single point, in our DFT code, 10 runs (169 atoms): 14 to 23 s each on one H200.", "HSE06 saddle search and single point, in our DFT code, 10 runs (169 atoms): 29 to 45 s each on one H200.", "the molecule H₂ in each method, in our DFT code (2 atoms): 53 s on one H200.", "r²SCAN saddle search and single point, in our DFT code, 8 runs (169 atoms): 221 to 570 s each on 8 vCPUs (AMD EPYC, Intel Xeon).", "single points in HSE06, DD-PBE0, HISS, with the search for lower states, in our DFT code, 8 runs (169 atoms): 43 to 64 s each on one H100.", "HSE06 saddle search and single point, in our DFT code, 8 runs (169 atoms): 30 to 70 s each on one H100.", "the whole cell's rough r²SCAN force constants, by finite differences, in our DFT code, 8 runs (169 atoms): 136 to 223 s each on one H100."]}